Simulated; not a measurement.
{"formula": "Rb4Ca3F10", "space_group": "I4/mmm", "property": "relaxed structure and formation energy", "method": {"name": "r²SCAN", "program": "dft", "known_error": "On oxides and halides in our tests, it missed measured formation enthalpies by 0.07 eV per atom and volumes by 1% on average. Its competing phases and elements may have used any of our builds. Put on one zero, their energies agreed within 0.13 meV per atom in nine of ten, but about one magnetic run in fifty ended in another state."}, "notes": ["A learned potential took the relaxation's first steps, and DFT finished it. No distortion of lower symmetry was looked for, except any that an order of spins or orbitals brings, so the crystal may be unstable against one.", "The hull is built from a list of measured and predicted phases of these elements, in the same method. Most of those were relaxed by a learned potential and then loosely by DFT, which in a few left the potential's cell as it was.", "A label such as Rb1 counts that element's sites, in the structure's order.", "The formation energy is relative to bcc Rb, fcc Ca and F₂ molecules.", "Our list of phases has no other structure of this formula, so none was compared.", "The gap of a halide in r²SCAN is typically 25 to 35% too narrow, by our tests."], "values": {"formation_energy_eV_per_atom": -3.618, "energy_above_hull_meV_per_atom": 3, "cohesive_energy_eV_per_atom": 4.68, "band_gap_eV": 7.0, "gap_is_direct": false, "least_direct_gap_eV": 7.08, "density_g_per_cm3": 3.46, "volume_Å3_per_atom": 18.42, "magnetic_order": "none", "dimensions_of_bonding": 3, "is_polar": false, "nearest_neighbours_Å": {"Ca–F": 2.22, "Rb–F": 2.71}, "neighbours": {"Rb1": "9 F (1 at 2.71, 4 at 3.02 and 4 at 3.15 Å)", "Rb2": "12 F (4 at 3.13 and 8 at 3.14 Å) [RbF₁₂ cuboctahedron]", "Ca1 and Ca2": "6 F at 2.22 to 2.24 Å [CaF₆ octahedron]", "F1, F2 and F4": "2 Ca at 2.22 to 2.24 Å (178 to 180° apart) and 4 Rb at 3.02 to 3.14 Å", "F3": "1 Ca at 2.22 Å and 5 Rb (1 at 2.71 and 4 at 3.15 Å)"}, "shortest_distances_of_other_pairs_Å": {"Rb–Ca": 3.73}, "lowest_mixture_of_other_formulas": [{"formula": "RbCaF3", "space_group": "Pnma", "share_of_atoms": 0.882, "formation_energy_eV_per_atom": -3.722, "structure_is_by_analogy": true}, {"formula": "RbF", "space_group": "Fm-3m", "share_of_atoms": 0.118, "formation_energy_eV_per_atom": -2.87, "structure_is_from": "the Materials Project"}], "energy_above_that_mixture_meV_per_atom": 3}, "structure": {"cell": {"a": 4.441, "c": 31.756}, "sites": [["Rb", "4e", 0, 0, 0.2961], ["Rb", "4e", 0, 0, 0.4306], ["Ca", "2a", 0, 0, 0], ["Ca", "4e", 0, 0, 0.1406], ["F", "4c", 0, 0.5, 0], ["F", "4e", 0, 0, 0.0701], ["F", "4e", 0, 0, 0.2106], ["F", "8g", 0, 0.5, 0.1394]], "relaxed_in": "r²SCAN", "before_relaxation": {"source": "a calculated one from the Alexandria database", "space_group": "I4/mmm", "cell": {"a": 4.507, "c": 32.241}, "sites": [["Rb", "4e", 0, 0, 0.296], ["Rb", "4e", 0, 0, 0.4318], ["Ca", "2a", 0, 0, 0], ["Ca", "4e", 0, 0, 0.1402], ["F", "4c", 0, 0.5, 0], ["F", "4e", 0, 0, 0.0702], ["F", "4e", 0, 0, 0.2107], ["F", "8g", 0, 0.5, 0.1405]]}}, "notes_on_the_results": {"notes": ["Through its 6 F, Ca1 shares corners with 6 Ca (Ca–F–Ca 180°). Through its 6 F, Ca2 shares corners with 5 Ca (Ca–F–Ca 178 to 180°). That count leaves out Rb.", "The relaxed crystal is itself among the listed phases, one from Alexandria.", "No moments survive from a start with parallel spins.", "The band gap is indirect, from the zone-boundary point k = (0.5, 0.5, 0) to Γ. The least direct gap lies at Γ. Here k is in the reciprocal axes of the conventional cell."]}, "run_times": {"relaxation_and_ground_state": ["The learned potential PET-MAD, first guess at the structure, which DFT may not use (17 atoms): 18 s on 4 vCPUs (AMD EPYC).", "r²SCAN single point, 2 runs (17 atoms): 17 s (25 k-points, spin-polarised) and 21 s (144 k-points) on 4 vCPUs (Intel Xeon).", "r²SCAN relaxation (17 atoms, 25 k-points, 4 steps): 17 s on 4 vCPUs (Intel Xeon).", "r²SCAN single point with band energies, 2 runs (17 atoms, 25 k-points): 14 s (bands at 10 k-points) and 28 s (bands at 33 k-points) on 4 vCPUs (Intel Xeon).", "Together these used 7.7 vCPU-minutes."]}}